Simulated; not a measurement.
{"formula": "La3MoC3", "space_group": "Cmcm", "property": "electric field gradients and quadrupole couplings", "method": {"name": "r²SCAN", "program": "dft", "known_error": "In our tests on 74 crystals, 83 quadrupole couplings of various elements lay typically 10% from the measured ones, and within 25% four times in five, though small ones can be far off."}, "notes": ["The gradients are for atoms at rest. Vzz is the tensor's principal value of largest size. A coupling is the size of eQVzz/h, for the isotope's tabulated quadrupole moment Q (Stone, IAEA, INDC(NDS)-0833, 2021). A site's number counts its element's sites in the structure's order."], "caution": "Some of these results are doubtful; see the notes after them.", "values": {"sites": {"La1": {"Vzz_1e21_V_per_m2": 20.2, "asymmetry": 0.22, "Vzz_axis": "along b (towards a neighbouring C)", "isotope": "139La", "quadrupole_coupling_size_MHz": 101, "highest_NQR_line_MHz": 21.5}, "La2": {"Vzz_1e21_V_per_m2": 18.5, "asymmetry": 0.57, "Vzz_axis": "at 71° to its shortest bond (to C)", "isotope": "139La", "quadrupole_coupling_size_MHz": 92.1, "highest_NQR_line_MHz": 19.1}, "Mo": {"Vzz_1e21_V_per_m2": 21.8, "asymmetry": 0.41, "isotope": "95Mo", "quadrupole_coupling_size_MHz": 11.6, "highest_NQR_line_MHz": 3.37}, "C1": {"Vzz_1e21_V_per_m2": 2.16, "asymmetry": 0.93}, "C2": {"Vzz_1e21_V_per_m2": -2.43, "asymmetry": 0.32}}}, "structure": {"cell": {"a": 9.071, "b": 11.039, "c": 5.616}, "sites": [["La", "4c", 0, 0.1134, 0.25], ["La", "8g", 0.2046, 0.3828, 0.25], ["Mo", "4c", 0, 0.696, 0.25], ["C", "4c", 0, 0.8753, 0.25], ["C", "8g", 0.1951, 0.6205, 0.25]], "relaxed_in": "r²SCAN", "starting_structure": "a guess, made by putting other elements into a structure that a learned potential had relaxed, and scaling its cell"}, "ground_state": {"method": "r²SCAN", "program": "dft", "energy_above_hull_meV_per_atom": 24, "magnetic_order": "none"}, "notes_on_the_results": {"notes": ["At Mo, C1 and C2, a coarser mesh of k-points may change the gradient by up to a quarter, or by 0.04 × 10²¹ V/m² where it is small.", "Where the asymmetry is near 1, Vzz's sign and axis say little."]}, "run_times": {"this_property": ["r²SCAN single point with electric field gradients, 2 runs (14 atoms): 11 s (336 k-points) and 16 s (686 k-points) on 16 vCPUs (AMD EPYC)."]}}